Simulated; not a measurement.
{"formula": "Zn2MnTaO6", "space_group": "P1", "property": "band gap", "method": {"name": "HSE06, without phonons or spin–orbit coupling, but for the values that name the coupling", "program": "dft", "known_error": "In our tests on 44 magnetic insulators of 3d metals, HSE06 missed the measured gap, mostly an edge of absorption, by 0.7 eV on average, and was usually too wide."}, "notes": ["Whether the gap is direct is judged in the zone of the magnetic cell, which is twice as large as the crystal's primitive cell and folds its bands.", "Excitations within a partly filled d shell can absorb light far below this gap.", "That is with the moments along c, and is only an estimate, since a magnet's band edges may be other states in the two methods.", "The remaining notes are on the crystal's structure and ground state.", "r²SCAN+U can choose the wrong magnetic order, or give one to a crystal that really has none."], "structure": {"cell": {"a": 5.063, "b": 5.193, "c": 5.382, "alpha": 63.14, "beta": 89.75, "gamma": 61.9}, "sites": [["Zn", "1a", 0, 0, 0], ["Zn", "1a", 0.499, 0.017, 0.459], ["Mn", "1a", 0.7733, 0.4603, 0.3181], ["Ta", "1a", 0.2698, 0.4644, 0.8115], ["O", "1a", 0.0275, 0.5798, 0.0883], ["O", "1a", 0.1905, 0.9177, 0.6325], ["O", "1a", 0.3734, 0.9916, 0.0978], ["O", "1a", 0.5442, 0.3076, 0.587], ["O", "1a", 0.6637, 0.2978, 0.1038], ["O", "1a", 0.8992, 0.5745, 0.58]], "relaxed_in": "r²SCAN+U (U = 1.7 eV on Mn)", "starting_structure": "a calculated one from the Alexandria database"}, "values": {"band_gap_eV": 2.74, "gap_type": "indirect", "least_direct_gap_eV": 2.99, "band_gap_with_spin_orbit_eV": 2.73, "sizes_of_the_largest_moments_within_atomic_spheres_μB": {"Mn": 3.32}}, "ground_state": {"method": "r²SCAN+U", "program": "dft", "energy_above_hull_meV_per_atom": 56, "band_gap_eV": 1.33, "band_gap_with_spin_orbit_eV": 1.33, "magnetic_order": "antiferromagnetic"}, "notes_on_the_results": {"notes": ["The gap with spin–orbit coupling is HSE06's, less the 0.01 eV that the coupling takes from the gap in r²SCAN+U on this structure."]}, "run_times": {"this_property": ["HSE06 single point with band energies (20 atoms, 32 k-points, bands at 2 k-points, spin-polarised): 63 s on 16 vCPUs (AMD EPYC)."]}}